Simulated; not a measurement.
{"formula": "HgScPuO6", "space_group": "P-31c", "property": "magnetic ground state among collinear orders", "method": {"name": "r²SCAN", "program": "dft", "known_error": "On compounds of Ce, Yb and the actinides in our tests, it told rightly whether a magnet has a net moment or is an antiferromagnet in 29 of 41, and gave moments to 30 of 43 that have no magnetic order."}, "notes": ["The moments are spins alone, and a site's is that within a sphere whose radius is about 0.4 of its atom's shortest bond.", "The values with spin–orbit coupling rest on a further run, with no atom moved and the spins started along c. All the others leave it out. A small change in an actinide's spin doesn't show that the coupling matters little.", "A partly filled 5f shell has several states in r²SCAN, and a calculation can end in one that is up to 0.1 eV per atom above the lowest, with another gap and another ranking of the magnetic orders.", "The moments on plutonium are the spins alone, without the orbital moment, which opposes the spin and is usually as large or larger. The real moments on plutonium, and their order, may be quite different, or they may vanish.", "r²SCAN puts the filled 5f levels of plutonium too high and the empty ones too low, so the real gap may be much wider than r²SCAN's, as it was by 1.5 to 2 eV in our tests of three dioxides.", "With spin–orbit coupling a gap in r²SCAN is usually too narrow, so it needn't be nearer the real one than the gap without."], "caution": "Some of these results are doubtful; see the notes after them.", "structure": {"cell": {"a": 5.504, "c": 9.452}, "sites": [["Hg", "2b", 0, 0, 0], ["Sc", "2c", "1/3", "2/3", 0.25], ["Pu", "2d", "2/3", "1/3", 0.25], ["O", "12i", 0.0149, 0.3691, 0.6384]], "relaxed_in": "r²SCAN", "starting_structure": "a calculated one from the Alexandria database"}, "values": {"magnetic_order": "antiferromagnetic", "kind_of_order_is_decided_in_this_method": false, "net_moment_μB_per_formula_unit": 0.0, "site_moments_μB": {"Pu": [1.16, -1.16], "O": [0.06, -0.06]}, "with_spin_orbit": {"sizes_of_spin_moments_μB": {"Pu": 1.06}}, "without_it_on_the_same_k_points": {"sizes_of_spin_moments_μB": {"Pu": 1.16}}, "list_of_orders": [{"order": "the ground state's order (spins opposed in none of the Pu–Pu pairs at 5.50 Å and all at 5.70 Å)", "energy_meV_per_magnetic_atom": -0.3}, {"order": "spins opposed in none of the Pu–Pu pairs at 5.50 Å and half at 5.70 Å", "energy_meV_per_magnetic_atom": -0.2}, {"order": "spins opposed in 2/3 of the Pu–Pu pairs at 5.50 Å and 2/3 at 5.70 Å", "energy_meV_per_magnetic_atom": 0.0}, {"order": "parallel spins", "energy_meV_per_magnetic_atom": 0}]}, "ground_state": {"method": "r²SCAN", "program": "dft", "energy_above_hull_meV_per_atom": 109}, "notes_on_the_results": {"notes": ["By their coarse meshes of k-points, the list's energies can be several meV off.", "The lowest orders that were compared lie within 1 meV per magnetic atom of each other, so in this method the crystal would order only below about 10 K, if at all, unless other pairs of spins couple more strongly.", "The magnetic order is undecided, since the lowest states are too close to rank with confidence. One of them has a net moment of 1.0 μB per formula unit, and the values are for another. Spins are parallel out to 5.50 Å, and opposed in all of the Pu–Pu pairs at 5.70 Å and in all at 7.92 Å. The spins form alternating (001) layers, 4.7 Å apart.", "This is the lowest state found from seven collinear starts. The list's distances and energies, per Pu, are from rougher runs with fewer k-points, on the structure relaxed from parallel spins. With the full k-points, and relaxed only where that promised a gain, this state lies 0.3 meV per Pu below parallel spins. Relaxing this order promised next to no gain, so its structure is the one to which the parallel start relaxed. The gap depends on the order: in r²SCAN and on the same k-points, another state, with a net moment of 1.0 μB per formula unit, has a gap that is 0.10 eV narrower. The list leaves out further states, from 0.0 up."]}}